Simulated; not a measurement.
{"formula": "Y3Ag3Zn2", "space_group": "P-62m", "property": "optical response and colour of a metal", "method": {"name": "r²SCAN", "program": "dft", "known_error": "In our tests on 21 metals, its reflectance near 633 nm missed the measured one by 4 percentage points in the median, but by 19 to 28 in copper, TiN and AuAl₂, and in an earlier test by 38 in VN."}, "notes": ["The spectrum is that of independent particles, without local fields or spin–orbit coupling. The free electrons' damping isn't calculated, but taken as 0.1 eV. The transitions between bands are smeared by 0.1 eV, and their lifetimes, which would smooth peaks and dips, are left out.", "A reflectance is a flat surface's at normal incidence, and the colour is that of its mirror reflection in daylight. They and ε are means over polarisations. The film is free-standing and has that mean ε, and the sunlight is AM1.5G. The sphere is far smaller than the wavelength, and a value for a range is a mean over photon energy. The dip is the lowest clear local minimum from 390 to 750 nm, and its place is only rough.", "r²SCAN puts the filled d bands of Ag too high, so any transitions from them begin too low, in a true metal by some tenths of an eV.", "The lowest plasmon is taken as the first energy at which ε₁ rises through zero with an ε₂ under 2, or under 5 if that zero is sharp. The strongest peak of energy loss can lie far higher. Over 8 eV ε₁ often grazes zero, so the plasmon can be many eV wide, and another zero could have counted. Its energy hasn't been tested against measurement."], "structure": {"cell": {"a": 7.216, "c": 3.902}, "sites": [["Y", "3f", 0.3861, 0, 0], ["Ag", "3g", 0.7609, 0, 0.5], ["Zn", "2d", "1/3", "2/3", 0.5]], "relaxed_in": "r²SCAN", "starting_structure": "a calculated one from the Alexandria database"}, "values": {"unscreened_plasma_energy_of_free_electrons_eV": 3.14, "least_unscreened_plasma_energy_over_polarisations_eV": 2.63, "polarisation_of_plasmon_and_onset": "along c", "lowest_plasmon_eV": 11.54, "interband_onset_eV": null, "reflectance_percent": {"450 nm": 61, "550 nm": 57, "633 nm": 50, "650 nm": 50}, "permittivity_at_633_nm": {"ε1": -0.4, "ε2": 16}, "dip_in_reflectance": {"wavelength_nm": 650, "reflectance_percent": 50}, "interband_ε2": {"0.5 eV": 85, "0.75 eV": 47, "1 eV": 32, "1.25 eV": 24, "1.5 eV": 12, "2 eV": 17, "3 eV": 6.1, "5 eV": 5.9}, "plasmonic_quality_−ε1/ε2_at_633_nm": 0.02, "colour_CIELAB": {"L*": 80, "a*": -4, "b*": -3, "C*": 5}, "sunlight_absorbed_by_an_opaque_piece_percent": 38, "daylight_through_a_10_nm_film_percent": 26, "width_of_hyperbolic_range_eV": 0.0, "absorption_of_a_small_sphere_in_water_um2_per_um3": {"400 to 700 nm": 24, "700 to 1350 nm": 7.1}, "mean_interband_ε2_from_800_to_2500_nm": 36}, "ground_state": {"method": "r²SCAN", "program": "dft", "energy_above_hull_meV_per_atom": 88, "magnetic_order": "none"}, "notes_on_the_results": {"notes": ["The free electrons' plasma energy is 3.14 eV (2.6 across c and 4.0 along c). The plasmon is given for light polarised along c, where the crystal conducts best. That polarisation's ε₁ first rises through zero at 2.33 eV, but with an ε₂ of 11 that is too damped to count as a plasmon. The lowest zero that is sharp, or has little loss, is the plasmon at 11.54 eV.", "Up to 8 eV, the mean ε₂ of the transitions between bands has local peaks of 18 at 2.1 eV and 7.2 at 5.4 eV. For light polarised along c, the ε₂ of the transitions between bands is already over 1 at 0.3 eV, the lowest energy that is looked at, so no onset is given. A clear window, in which it stays under 1 just above the plasmon, is looked for only where the plasmon lies under 5 eV.", "At 633 nm, by axis, ε is 0.16 + 19i across c and −1.5 + 9.5i along c. Depending on the polarisation, it reflects 53% across c and 45% along c, a contrast of 8 points.", "Between 0.5 and 5 eV, a small sphere of it in water absorbs with its most prominent peak at 3.38 eV, where its cross-section for each volume is 75 μm² per μm³ and ε is −2.8 + 3.9i for the polarisation that absorbs most. The sphere's plasmon needs ε₁ near −3.5 and a small ε₂.", "From 4.82 eV to 5.26 eV, ε₁ is negative for one polarisation and positive for another, and that is the widest of several such stretches. But to count as hyperbolic it has to be larger in size than ε₂ in both, and no such range is 0.05 eV wide. Within that stretch it comes nearest at 4.96 eV, where ε is 2.1 + 5.7i across c and −0.56 + 6.2i along c."]}, "run_times": {"this_property": ["r²SCAN single point with independent-particle optics (8 atoms, 396 k-points, 125 bands, k·p interpolation between the k-points): 70 s on 4 vCPUs (Intel Xeon)."]}}